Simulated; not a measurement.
{"formula": "RbAl3P6O20", "space_group": "C222_1", "property": "elastic stiffness", "method": {"name": "r²SCAN, from the stresses under strains of about 1% with the atoms relaxed, at 0 K", "program": "dft", "known_error": "In our tests of r²SCAN on semiconductors and insulators without moments, the bulk modulus was typically 6% from the measured one (167 crystals), and the shear modulus 4%, mostly too high (57)."}, "notes": ["The constants are the independent ones, in Voigt's notation, with x along a and y in the plane of a and b.", "The first three moduli are a polycrystal's, as Hill's means of Reuss's and Voigt's bounds, and they give the sound speeds and the Debye temperature. The hydrostatic bulk modulus is a single crystal's, in the limit of zero pressure. The minimum conductivity is Cahill's estimate of what vibrations alone would carry in the same solid fully disordered, at high temperature, and isn't the crystal's.", "An elastically stable crystal can still have unstable vibrations.", "The remaining notes are on the crystal's structure and ground state.", "The gap in r²SCAN is typically 20 to 30% too narrow, by our tests."], "structure": {"cell": {"a": 9.909, "b": 12.928, "c": 11.96}, "sites": [["Rb", "4a", 0.0231, 0, 0], ["Al", "4a", 0.6324, 0, 0], ["Al", "4b", 0, 0.2069, 0.25], ["Al", "4b", 0, 0.748, 0.25], ["P", "8c", 0.0531, 0.2939, 0.4889], ["P", "8c", 0.2299, 0.3642, 0.3176], ["P", "8c", 0.2361, 0.4318, 0.7767], ["O", "8c", 0.0113, 0.2108, 0.4076], ["O", "8c", 0.0348, 0.3903, 0.0164], ["O", "8c", 0.0737, 0.2525, 0.6042], ["O", "8c", 0.1216, 0.1452, 0.7975], ["O", "8c", 0.1271, 0.3529, 0.7861], ["O", "8c", 0.128, 0.1028, 0.238], ["O", "8c", 0.1363, 0.3079, 0.242], ["O", "8c", 0.1901, 0.484, 0.3162], ["O", "8c", 0.2004, 0.3351, 0.445], ["O", "8c", 0.2459, 0.4917, 0.8877]], "relaxed_in": "r²SCAN", "starting_structure": "a measured one from the Crystallography Open Database"}, "values": {"bulk_modulus_GPa": 62.0, "shear_modulus_GPa": 44.8, "young_modulus_GPa": 108, "poisson_ratio": 0.21, "elastically_stable": true, "elastic_constants_GPa": {"C11": 130, "C12": 18.8, "C13": 31.6, "C22": 124, "C23": 21.9, "C33": 166, "C44": 33.4, "C55": 42.7, "C66": 38.0}, "density_g_per_cm3": 2.91, "hydrostatic_bulk_modulus_GPa": 61.3, "bulk_modulus_bounds_GPa": [61.3, 62.7], "shear_modulus_bounds_GPa": [43.6, 46.0], "universal_anisotropy_index": 0.3, "bulk_over_shear_modulus": 1.38, "young_moduli_along_x_y_z_GPa": [122, 120, 156], "linear_compressibilities_along_x_y_z_per_TPa": [5.79, 6.44, 4.08], "longitudinal_sound_speed_km_per_s": 6.46, "transverse_sound_speed_km_per_s": 3.92, "mean_sound_speed_km_per_s": 4.33, "debye_temperature_K": 552, "minimum_lattice_thermal_conductivity_W_per_m_K": 1.5}, "ground_state": {"method": "r²SCAN", "program": "dft", "energy_above_hull_meV_per_atom": 0, "magnetic_order": "none"}, "run_times": {"this_property": ["r²SCAN relaxation in a fixed cell for the elastic constants, 7 runs (60 atoms, 32 k-points): from 22 s (3 steps) to 2.6 min (7 steps) on 16 vCPUs, summing to 11 min."]}}